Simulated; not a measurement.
{"formula": "Y3Cu2Ge3", "space_group": "Cmcm", "property": "orbital make-up of the electronic states", "method": {"name": "r²SCAN, with Löwdin's projections of the states", "program": "our DFT code", "known_error": "In our tests on 61 crystals, our DFT code and VASP agreed within 0.05 eV on a centre and 1 point on a share nine times in ten, but another choice of orbitals often changes a share by 10 to 60% of itself, and typically moves a centre by 0.1 eV, or by 0.3 for an early metal's d and 0.7 for a metal's p."}, "notes": ["Our DFT code projects the states on free atoms' orbitals, made orthogonal by Löwdin's method, and our own script averages over energy, so counts and shares are approximate.", "A shell's centre is the mean energy of the middle 80% of its filled states, over all its element's atoms, and its marks are the means around their 10% and 90% points. Its count includes its share of the bonds, so a formally empty shell has one too.", "Energies are from the Fermi level, and states are counted down to −12 eV, or −17 for Y 4d, Ge 4s and Ge 4p. A shell may have gaps between its marks, so its centre is a mean and needn't be a level. Weight in a distant band can pull a mark far out, and the centre too.", "Densities of states are of both spins, and are converged to about 5%, except beside narrow peaks and in dips. Those at the Fermi level are averaged over about 0.1 eV, so beside a steep edge they take in its tail.", "The rest of the states lies in shells that aren't named, such as most elements' outer s, or in no orbital, as between the atoms. Most metals' empty p shells aren't projected on, so their neighbours' counts and shares take in part of that weight.", "The d shell of Y is wide enough to take in part of the neighbours' states, so its weight in the filled states and at the Fermi level can be too high.", "The remaining notes are on the crystal's structure and ground state.", "r²SCAN can give a metal moments that are too large, or that the real one lacks, and can choose the wrong order."], "caution": "The crystal's structure or ground state is in some doubt; see the notes after the results.", "structure": {"cell": {"a": 4.2, "b": 10.563, "c": 14.114}, "sites": [["Y", "4c", 0, 0.1316, 0.25], ["Y", "8f", 0, 0.4156, 0.1129], ["Cu", "8f", 0, 0.2886, 0.5919], ["Ge", "4c", 0, 0.8337, 0.25], ["Ge", "8f", 0, 0.1134, 0.0413]], "relaxed_in": "r²SCAN", "starting_structure": "a calculated one from the Alexandria database"}, "values": {"filled_shells": {"Y 4d": {"electrons_per_atom": 2.1, "centre_eV": -2.43, "lower_mark_eV": -7.4, "upper_mark_eV": -0.4}, "Cu 3d": {"electrons_per_atom": 9.7, "centre_eV": -3.56, "lower_mark_eV": -4.2, "upper_mark_eV": -2.5}, "Ge 4s": {"electrons_per_atom": 1.4, "centre_eV": -8.96, "lower_mark_eV": -10.5, "upper_mark_eV": -4.9}, "Ge 4p": {"electrons_per_atom": 3.2, "centre_eV": -2.88, "lower_mark_eV": -5.4, "upper_mark_eV": -1.0}}, "states_at_the_fermi_level_per_eV_per_atom": 0.36, "mean_states_per_eV_per_atom_in_ranges_from_the_fermi_level": {"−1.5 to 0 eV": 0.45, "−0.3 to 0 eV": 0.32, "0 to 0.3 eV": 0.37, "0 to 1.5 eV": 0.43}, "shares_at_the_fermi_level_percent": {"Y 4d": 60, "Ge 4p": 24, "Cu 3d": 7, "Ge 4s": 2, "the rest": 7}, "states_at_the_fermi_level_per_eV_per_atom_of_its_element": {"Y 4d": 0.57, "Cu 3d": 0.093, "Ge 4s": 0.017, "Ge 4p": 0.23}}, "ground_state": {"method": "r²SCAN", "program": "our DFT code", "energy_above_hull_meV_per_atom": 52, "magnetic_order": "ferromagnetic", "kind_of_order_is_decided_in_this_method": false}, "notes_on_the_results": {"notes": ["Within 1.5 eV of the Fermi level the density of states, per eV and atom and averaged over about 0.1 eV, is highest (0.81) at the lower end of that range. Within 1.5 eV of the Fermi level it is lowest (0.31) at −0.20 eV.", "The remaining notes are on the crystal's structure and ground state.", "The magnetic order is undecided, since the lowest states are too close to rank with confidence."]}, "run_times": {"this_property": ["Our DFT code, r²SCAN single point with density of states (16 atoms, 243 k-points, 1,445-point k-mesh for the density of states, spin-polarised): 3.5 min on 16 vCPUs (Intel Xeon)."]}}